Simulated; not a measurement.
{"formula": "Ca2CuO2Cl2", "space_group": "I4/mmm", "property": "magnetic ordering temperature, exchange couplings and magnons", "method": {"name": "r²SCAN linear response, with a classical Monte Carlo", "program": "The DFT code and UppASD 6.0.2", "known_error": "On insulators it came within a fifth of the measured ordering temperature for 10 of 16 in our first test, but within a quarter for only 3 of 11 in a second, where it gave 0.5 to 5 times the measured one."}, "notes": ["The spins are turned slightly, with all the electrons free to relax, and the energy is mapped on E = −Σ J e·e over pairs of unit vectors, so a positive J favours parallel spins.", "The response is on a k-mesh of 100 points, with 152 empty bands and a smearing of 0.05 eV.", "The response leaves out the U with which the crystal was relaxed.", "The Curie–Weiss temperature is much rougher than an ordering temperature, and can have the wrong sign where couplings compete.", "A coupling's neighbours are the number of such pairs that an atom of its first site has, on average.", "With the same couplings, quantum spins S would have mean-field and Curie–Weiss temperatures (S + 1)/S times as large as these classical ones.", "On Cu, r²SCAN's magnons are probably too high, as Sr₂CuO₂Cl₂'s are by over half.", "The remaining notes are on the crystal's structure and ground state.", "In our tests on ten oxides and oxychlorides of divalent Cu, the gap in r²SCAN with a U missed measured ones by 0.4 eV on average, and was from 1.0 too narrow to 0.4 too wide.", "r²SCAN+U can choose the wrong magnetic order, or give one to a crystal that really has none."], "caution": "Some of these results are doubtful; see the notes after them.", "structure": {"cell": {"a": 3.856, "c": 15.171}, "sites": [["Ca", "4e", 0, 0, 0.3974], ["Cu", "2a", 0, 0, 0], ["O", "4c", 0, 0.5, 0], ["Cl", "4e", 0, 0, 0.1809]], "relaxed_in": "r²SCAN+U (U = 3 eV on Cu)", "starting_structure": "a measured one from the Crystallography Open Database"}, "values": {"neel_temperature_K": 235, "mean_field_temperature_K": 458, "curie_weiss_temperature_K": -269, "model_keeps_the_order": true, "magnon_bandwidth_meV": 517, "fastest_magnon_speed_km_per_s": 170, "mean_spins_with_what_they_induce_μB": {"Cu": 0.63}, "chief_couplings": [{"pair": "Cu–Cu", "distance_Å": 3.86, "neighbours": 4, "spins": "opposed", "J_meV": -20.9}, {"pair": "Cu–Cu", "distance_Å": 5.45, "neighbours": 4, "spins": "parallel", "J_meV": 8.6}, {"pair": "Cu–Cu", "distance_Å": 7.71, "neighbours": 4, "spins": "parallel", "J_meV": -3.0}, {"pair": "Cu–Cu", "distance_Å": 8.62, "neighbours": 8, "spins": "opposed", "J_meV": -1.5}]}, "measured": ["The measured magnetic order is antiferromagnetic, k = (1/2, 1/2, 1/2), by neutron diffraction, on a single crystal (Lebert et al., arXiv:1610.08383, 2016).", "The measured Néel temperature is 247 K, by neutron diffraction, on a single crystal (Lebert et al., arXiv:1610.08383, 2016).", "The measured top of the magnon band is 320 meV, at 15 K, by resonant inelastic x-ray scattering, on a single crystal (Lebert et al., arXiv:1610.08383, 2016).", "A real order can be non-collinear, or repeat over a longer distance than any of the few arrangements that are calculated.", "A measured magnon band includes the anisotropy, and may be that of a non-collinear order."], "ground_state": {"method": "r²SCAN+U", "program": "dft", "energy_above_hull_meV_per_atom": 0, "magnetic_order": "antiferromagnetic"}, "notes_on_the_results": {"notes": ["In this calculation it is an insulator.", "All of one atom's couplings add up to: Cu +118 meV. In such a sum each counts as positive where it favours this order. The model fades them out between 7 and 14 Å, and each sum is of the faded ones, though the chief couplings are given whole. In the model, parallel spins lie 94 meV per spin above this order, with the structure held.", "In the model this order is stable against every small turn, so no spiral, canting or other order lies lower.", "In one direction its order has next to no stiffness, since its layers or chains are hardly coupled or since couplings cancel, and a lone layer or chain of such spins never quite orders. So the Monte Carlo's figure is only an estimate: the temperature at which the order spreads across the finite sample that was simulated, or across one of its layers. Whether and where the real crystal orders would depend on its anisotropy and on quantum fluctuations, which are left out.", "The magnons are from linear spin-wave theory without anisotropy. The long waves' speed in the slowest direction couldn't be settled."]}, "run_times": {"this_property": ["r²SCAN single point (14 atoms, 75 k-points, spin-polarised, light settings): 19 s on 4 vCPUs (AMD EPYC).", "r²SCAN single point with exchange couplings (14 atoms, 100 k-points, spin-polarised): 1.7 min on 16 vCPUs (AMD EPYC).", "UppASD, classical Heisenberg Monte Carlo temperature scan with the model's ground state and spin waves (2 spins and 108 couplings per cell, supercells of some thousands of spins): 37 s on 16 vCPUs (AMD EPYC).", "Together these used 38 vCPU-minutes."]}}